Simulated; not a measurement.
{"subject": "A step of wet etching: the Si–Si bond of SiHF–Si on an edge of a ten-atom cage cut from silicon and capped with H, as on a (100) face, attacked in water by OH⁻ with N(CH₃)₄⁺, with 3 further water molecules", "context": "The cluster is a free molecule that stands for one site of silicon, with no lattice to hold it. The etchant is met in concentrated TMAH. Clusters and etchants are crossed systematically, so this needn't be a workable etch, and one step's rate isn't a film's etch rate.", "cluster_smiles": "F[SiH:1]1[SiH]2[SiH2][SiH]3[SiH2][SiH]([SiH2]2)[SiH2][SiH:2]1[SiH2]3", "etchant_smiles": "[OH-:3].C[N+](C)(C)C", "numbered_atoms": "1 is the centre, 2 leaves it, and 3 or an atom like it attacks. Protons on N, O, S and halogens are free to move, so the names are of the starting forms.", "total_charge": 0, "method": {"search": "A learned potential (OrbMol-v2), with a correction for the solvent that we fitted to DFT, searched at random for the complexes, intermediates and saddles, with protons passing directly or by way of the other molecules. It kept only paths on which the named etchant breaks the named bond, though a water may bind the centre too, and which leave the cluster's other bonds whole. So an attack by another of the molecules, on another bond or on a capping group may be faster. Most of that search ran on a quicker network that we taught to copy the potential, which then refined the lowest. All structures are closed shells, so no path by way of radicals, or of the solid's own electrons and holes, was searched.", "structures_and_vibrations": "B3LYP-D4 in PySCF, in a C-PCM continuum of water with SMD's radii (but at least 2 Å for metals), then converged the lowest candidates, followed each saddle downhill to both its ends by relaxations in short steps, and gave the vibrations, by differences of its forces. Its basis is def2-SVP on H to F, and def2-TZVP on heavier atoms without the main groups' f functions, with diffuse functions on N, chalcogens and halogens. Every structure, vibration and energy here is from DFT or beyond. ", "energies": "Final energies are single points by PySCF, in the def2-TZVPD basis with density fitting, in SMD's continuum of water at 25 °C, with SMD18's radii for Br and I and at least 2 Å for each metal. Elements past Kr have def2's scalar-relativistic core potentials, and there is no other relativity, no spin–orbit coupling and no counterpoise correction. The second continuum is C-PCM, with 1.2 times the van der Waals radii (1.32 Å for H, and at least 2.4 Å for metals) and no surface tensions. The values in a vacuum are on the same structures. There most ions with two or more negative charges don't bind their last electrons, which only the basis holds in. CCSD(T) is a composite estimate of its basis limit in a vacuum, with ωB97M-V's solvation energy added: Hartree–Fock in quadruple zeta, MP2's correlation extrapolated from triple and quadruple zeta (both by PySCF), and Psi4's DLPNO-CCSD(T) less its local MP2 in triple zeta, with its normal cut-offs, but for a tight one on pairs and looser ones on triples. The bases are jun-cc-pV(n+d)Z for H, B to F and Al to Cl, cc-pwCVnZ for the d block, and aug-cc-pwCVnZ less its highest diffuse shell for the heavier p block, with core potentials from Cu on. The d block's outer cores and the heavier p block's d shells are correlated, and other cores are frozen. On 14 small reactions of ours, the local approximation was 0.014 eV (0.6% of their mean size) from canonical CCSD(T) on average, and at most 0.04 eV (3%), and bound every complex a little too weakly.", "charges_and_bond_orders": "Charges, Wiberg's bond orders (both in intrinsic atomic orbitals) and frontier levels are ωB97M-V's in SMD. Atoms are numbered by their lines in that point's own structure, and angles are in degrees.", "free_energies": "A free energy adds to each method's energy the zero-point and thermal terms of a rigid rotor and harmonic oscillator, with Grimme's free-rotor entropy for soft modes, at 1 mol/L. Each state is the lowest arrangement that was found for it, with no symmetry number or entropy of conformers, so values are for one bond. Changes of conformer and of hydrogen bonds, the moves of protons away from an intermediate's centre or within the reactants' and products' complexes, and a metal's uptake of water are all taken to be fast.", "barriers_and_rates": "The barrier is the largest rise in free energy along the path, from the separate reactants, their complex, or any intermediate that is reached before that rise's top. B3LYP-D4, with estimated thermal terms, judges which minima off the path are so reached. But where such a minimum seemed deep enough to raise the barrier, and its way in lay within about 30 kJ/mol of that top, ωB97M-V at 25 °C settles it for all methods. Every method's barrier is along the path that is lowest by ωB97M-V, which needn't be its own lowest. Rates are Eyring's, with no tunnelling or recrossing. The continuum is that of pure water at 25 °C at every temperature, which is a rough stand-in for a hot or concentrated bath, and its own entropy is counted in the energy. Bringing molecules together costs a gas's entropy here, so a barrier from the separate reactants probably grows too fast with temperature, by roughly 15 kJ/mol in 100 K, and these rates give no reliable activation energy."}, "known_errors": "These calculations missed their check against measurements, in every method. On 31 measured rates of molecules in water, ωB97M-V's barriers are 13 kJ/mol (17%) off on average, which is over a hundredfold in rate. It orders 49 of 53 clearly different pairs of molecules' rates rightly, but its differences are about as far off as the measured ones are large. Against 19 etch rates of Si, Ge and their compounds, each taken as one site's barrier, it's 27 kJ/mol (30%) off, and orders only 16 of 21 clear pairs rightly, so it doesn't predict selectivities. Its 22 activation energies are 30 kJ/mol (51%) too low on average. No molecule tested an oxidation, fluoride's attack on Si, or any bond of Si or Ge but Si–O, and nothing tested HfO₂, ZrO₂, a low-k film or any III–V compound but AlN. For Si–Si and Si–H bonds, ωB97M-V's barriers are 4 kJ/mol (5%) off on average against five etch rates of silicon, in baths with no oxidant. Water's own path also runs in such a bath, so a barrier above water's doesn't mean that this etchant slows the step. In our own tests, three new searches in place of the one, with an earlier and less thorough way of following them up, moved 102 barriers by 4 kJ/mol (6%) on average, 13 of them by over 10, and by at most 26. Converging and vibrating the structures again in a triple-zeta basis on every atom moved 21 smaller cases' barriers by 1.2 kJ/mol (1.4%) on average, and by at most 4. The forces leave out the grid's response. Adding it, on a finer grid, moved 34 structures' free energies by 0.3 kJ/mol on average (0.4% of a typical barrier), and by at most 3.", "separate_reactants": {"about": "The zero of every level is the cluster alone at 1 mol/L, and the etchant together with its waters at 1 mol/L, each in the continuum. That leaves out the coming together of C₄H₁₂N⁺ and OH⁻ from a dilute bath, whose free energy is +6 kJ/mol by ωB97M-V at 1 mol/L, from three waters round each.", "cluster": {"centre": "Si2", "centre's_charge": 0.78, "centre's_neighbours": [{"atoms": "Si2–Si10", "group": "SiH(Si)(Si), which leaves", "length_ang": 2.346, "bond_order": 0.96, "charge": -0.01}, {"atoms": "Si2–F1", "group": "F", "length_ang": 1.648, "bond_order": 0.6, "charge": -0.59, "hydrogen_bonds_accepted": 0, "angle_from_the_leaving_atom": 109}, {"atoms": "Si2–Si3", "group": "SiH(Si)(Si)", "length_ang": 2.346, "bond_order": 0.96, "charge": -0.01, "angle_from_the_leaving_atom": 111}, {"atoms": "Si2–H12", "group": "H", "length_ang": 1.487, "bond_order": 0.92, "charge": -0.13, "angle_from_the_leaving_atom": 111}], "highest_filled_eV": -9.369, "lowest_empty_eV": 0.244}, "etchant_with_its_waters": {"molecules": "C₄H₁₂N⁺ + OH⁻ + 3 H₂O", "highest_filled_eV": -9.823}}, "mechanism": "associative: the centre takes a new group, and the bond breaks afterwards", "lowest_path_found": [{"point": "the reactants' complex", "molecules": "Si₁₀H₁₅F + C₄H₁₂N⁺ + OH⁻ + 3 H₂O", "free_energy_at_25_C_kJ_per_mol": {"ωB97M-V": 21.0, "PBE0-D3(BJ)": 20.9, "r²SCAN-D4": 24.2, "LC-ωPBE-D3(BJ)": 19.5, "ωB97M-V in C-PCM": 35.0}, "energy_without_thermal_terms_by_ωB97M-V_kJ_per_mol": -36.0, "centre": "Si2", "centre's_charge": 0.75, "centre's_neighbours": [{"atoms": "Si2–Si10", "group": "SiH(Si)(Si), which leaves", "length_ang": 2.346, "bond_order": 0.96, "charge": -0.0}, {"atoms": "Si2–F1", "group": "F", "length_ang": 1.653, "bond_order": 0.59, "charge": -0.58, "hydrogen_bonds_accepted": 1, "angle_from_the_leaving_atom": 107}, {"atoms": "Si2–Si3", "group": "SiH(Si)(Si)", "length_ang": 2.343, "bond_order": 0.96, "charge": -0.01, "angle_from_the_leaving_atom": 112}, {"atoms": "Si2–H21", "group": "H", "length_ang": 1.481, "bond_order": 0.92, "charge": -0.13, "angle_from_the_leaving_atom": 112}], "imaginary_modes_counted_as_real_per_cm": ["5i"]}, {"point": "held point 1", "what": "No lower saddle was found for this part, in which Si2–O20 forms and H53 moves from O20 to O18. In its place this is the structure relaxed with Si2–O20 held apart, from which DFT falls to the bonded side when it's let go.", "force_left_on_that_bond_eV_per_ang": 0.06, "free_energy_at_25_C_kJ_per_mol": {"ωB97M-V": 23.9, "PBE0-D3(BJ)": 30.1, "r²SCAN-D4": 28.2, "LC-ωPBE-D3(BJ)": 25.7, "ωB97M-V in C-PCM": 29.0}, "energy_without_thermal_terms_by_ωB97M-V_kJ_per_mol": -33.0, "centre": "Si2", "centre's_charge": 0.77, "centre's_neighbours": [{"atoms": "Si2–Si10", "group": "SiH(Si)(Si), which leaves", "length_ang": 2.348, "bond_order": 0.96, "charge": 0.0}, {"atoms": "Si2–F1", "group": "F", "length_ang": 1.657, "bond_order": 0.58, "charge": -0.6, "hydrogen_bonds_accepted": 0, "angle_from_the_leaving_atom": 105}, {"atoms": "Si2–Si3", "group": "SiH(Si)(Si)", "length_ang": 2.35, "bond_order": 0.96, "charge": -0.0, "angle_from_the_leaving_atom": 112}, {"atoms": "Si2–O20", "group": "OH₂", "length_ang": 3.368, "bond_order": 0, "charge": -0.86, "hydrogen_bonds_accepted": 0, "angle_from_the_leaving_atom": 86}, {"atoms": "Si2–H21", "group": "H", "length_ang": 1.481, "bond_order": 0.92, "charge": -0.12, "angle_from_the_leaving_atom": 115}]}, {"point": "intermediate 1", "what": "an adduct", "molecules": "Si₁₀H₁₆OF⁻ + C₄H₁₂N⁺ + 3 H₂O", "free_energy_at_25_C_kJ_per_mol": {"ωB97M-V": -33.7, "PBE0-D3(BJ)": -19.4, "r²SCAN-D4": -20.5, "LC-ωPBE-D3(BJ)": -27.8, "ωB97M-V in C-PCM": -40.1}, "energy_without_thermal_terms_by_ωB97M-V_kJ_per_mol": -103.5, "centre": "Si2", "centre's_charge": 0.79, "centre's_neighbours": [{"atoms": "Si2–Si10", "group": "SiH(Si)(Si), which leaves", "length_ang": 2.36, "bond_order": 0.93, "charge": -0.0}, {"atoms": "Si2–F1", "group": "F", "length_ang": 1.904, "bond_order": 0.33, "charge": -0.65, "hydrogen_bonds_accepted": 1, "angle_from_the_leaving_atom": 87}, {"atoms": "Si2–Si3", "group": "SiH(Si)(Si)", "length_ang": 2.365, "bond_order": 0.92, "charge": -0.01, "angle_from_the_leaving_atom": 111}, {"atoms": "Si2–O19", "group": "OH", "length_ang": 1.804, "bond_order": 0.53, "charge": -0.9, "hydrogen_bonds_accepted": 1, "angle_from_the_leaving_atom": 98}, {"atoms": "Si2–H21", "group": "H", "length_ang": 1.483, "bond_order": 0.9, "charge": -0.16, "angle_from_the_leaving_atom": 123}], "imaginary_modes_counted_as_real_per_cm": ["3i"]}, {"point": "held point 2", "what": "No lower saddle was found for this part, in which Si2–Si10 breaks. In its place this is the structure relaxed with Si2–Si10 held apart, from which DFT falls to the bonded side when it's let go.", "force_left_on_that_bond_eV_per_ang": 0.06, "free_energy_at_25_C_kJ_per_mol": {"ωB97M-V": -26.1, "PBE0-D3(BJ)": -12.1, "r²SCAN-D4": -12.8, "LC-ωPBE-D3(BJ)": -0.1, "ωB97M-V in C-PCM": -32.4}, "energy_without_thermal_terms_by_ωB97M-V_kJ_per_mol": -92.8, "centre": "Si2", "centre's_charge": 1.29, "centre's_neighbours": [{"atoms": "Si2–Si10", "group": "SiH(Si)(Si), which leaves", "length_ang": 3.818, "bond_order": 0.05, "charge": -0.43}, {"atoms": "Si2–F1", "group": "F", "length_ang": 1.632, "bond_order": 0.62, "charge": -0.59, "hydrogen_bonds_accepted": 0, "angle_from_the_leaving_atom": 162}, {"atoms": "Si2–Si3", "group": "SiH(Si)(Si)", "length_ang": 2.349, "bond_order": 0.93, "charge": -0.05, "angle_from_the_leaving_atom": 84}, {"atoms": "Si2–O19", "group": "OH", "length_ang": 1.66, "bond_order": 0.71, "charge": -0.87, "hydrogen_bonds_accepted": 2, "angle_from_the_leaving_atom": 60}, {"atoms": "Si2–H21", "group": "H", "length_ang": 1.483, "bond_order": 0.87, "charge": -0.18, "angle_from_the_leaving_atom": 81}], "other_imaginary_modes_counted_as_real_per_cm": ["14i"]}, {"point": "intermediate 2", "what": "an intermediate with the bond broken and a new group on the centre", "molecules": "Si₁₀H₁₆OF⁻ + C₄H₁₂N⁺ + 3 H₂O", "free_energy_at_25_C_kJ_per_mol": {"ωB97M-V": -36.4, "PBE0-D3(BJ)": -24.5, "r²SCAN-D4": -27.8, "LC-ωPBE-D3(BJ)": -12.8, "ωB97M-V in C-PCM": -40.2}, "energy_without_thermal_terms_by_ωB97M-V_kJ_per_mol": -105.6, "centre": "Si2", "centre's_charge": 1.28, "centre's_neighbours": [{"atoms": "Si2–Si10", "group": "SiH(Si)(Si), which leaves", "length_ang": 4.231, "bond_order": 0, "charge": -0.4}, {"atoms": "Si2–F1", "group": "F", "length_ang": 1.635, "bond_order": 0.6, "charge": -0.59, "hydrogen_bonds_accepted": 0, "angle_from_the_leaving_atom": 107}, {"atoms": "Si2–Si3", "group": "SiH(Si)(Si)", "length_ang": 2.343, "bond_order": 0.93, "charge": -0.06, "angle_from_the_leaving_atom": 77}, {"atoms": "Si2–O18", "group": "OH", "length_ang": 1.642, "bond_order": 0.78, "charge": -0.88, "hydrogen_bonds_accepted": 2, "angle_from_the_leaving_atom": 41}, {"atoms": "Si2–H21", "group": "H", "length_ang": 1.482, "bond_order": 0.89, "charge": -0.17, "angle_from_the_leaving_atom": 141}]}, {"point": "saddle 1", "what": "Between the two ends of its descents, H50 moves from O18 to Si10.", "unstable_mode_per_cm": "1030i", "that_mode_mostly_changes": ["O18–H50", "Si10–H50"], "free_energy_at_25_C_kJ_per_mol": {"ωB97M-V": -27.9, "PBE0-D3(BJ)": -21.2, "r²SCAN-D4": -32.8, "LC-ωPBE-D3(BJ)": -10.6, "ωB97M-V in C-PCM": -31.4}, "energy_without_thermal_terms_by_ωB97M-V_kJ_per_mol": -84.8, "centre": "Si2", "centre's_charge": 1.28, "centre's_neighbours": [{"atoms": "Si2–Si10", "group": "SiH(Si)(Si), which leaves", "length_ang": 4.223, "bond_order": 0, "charge": -0.21}, {"atoms": "Si2–F1", "group": "F", "length_ang": 1.643, "bond_order": 0.59, "charge": -0.6, "hydrogen_bonds_accepted": 0, "angle_from_the_leaving_atom": 112}, {"atoms": "Si2–Si3", "group": "SiH(Si)(Si)", "length_ang": 2.35, "bond_order": 0.91, "charge": -0.07, "angle_from_the_leaving_atom": 79}, {"atoms": "Si2–O18", "group": "OH", "length_ang": 1.614, "bond_order": 0.87, "charge": -0.95, "hydrogen_bonds_accepted": 2, "angle_from_the_leaving_atom": 37}, {"atoms": "Si2–H21", "group": "H", "length_ang": 1.489, "bond_order": 0.87, "charge": -0.19, "angle_from_the_leaving_atom": 139}], "other_changing_bonds": [{"atoms": "Si10–H50", "length_ang": 1.834, "bond_order": 0.56}, {"atoms": "O18–H50", "length_ang": 1.272, "bond_order": 0.36}]}, {"point": "the products' complex", "molecules": "Si₁₀H₁₆OF⁻ + C₄H₁₂N⁺ + 3 H₂O", "free_energy_at_25_C_kJ_per_mol": {"ωB97M-V": -111.3, "PBE0-D3(BJ)": -88.7, "r²SCAN-D4": -99.7, "LC-ωPBE-D3(BJ)": -97.5, "ωB97M-V in C-PCM": -106.2}, "energy_without_thermal_terms_by_ωB97M-V_kJ_per_mol": -168.9, "centre": "Si2", "centre's_charge": 1.3, "centre's_neighbours": [{"atoms": "Si2–Si10", "group": "SiH₂(Si)(Si), which leaves", "length_ang": 6.345, "bond_order": 0, "charge": 0.21}, {"atoms": "Si2–F1", "group": "F", "length_ang": 1.653, "bond_order": 0.57, "charge": -0.61, "hydrogen_bonds_accepted": 0}, {"atoms": "Si2–Si3", "group": "SiH(Si)(Si)", "length_ang": 2.357, "bond_order": 0.88, "charge": -0.09}, {"atoms": "Si2–O19", "group": "O", "length_ang": 1.591, "bond_order": 0.98, "charge": -1.03, "hydrogen_bonds_accepted": 3}, {"atoms": "Si2–H21", "group": "H", "length_ang": 1.493, "bond_order": 0.85, "charge": -0.21}]}], "barrier": {"at_25_C_kJ_per_mol": {"ωB97M-V": 23.9, "PBE0-D3(BJ)": 30.1, "r²SCAN-D4": 28.2, "LC-ωPBE-D3(BJ)": 27.7, "ωB97M-V in C-PCM": 35.0}, "range_over_the_methods_kJ_per_mol": 11.1, "that_range_as_percent_of_ωB97M-V's_barrier": 46, "by_ωB97M-V_it_runs": "from the separate reactants to held point 1", "its_parts_by_ωB97M-V_kJ_per_mol": {"energy_in_a_vacuum": -56.2, "the_continuum": 23.2, "zero_point_energy": 2.9, "thermal_enthalpy": 2.8, "minus_T_times_entropy": 51.2}}, "rates": [{"celsius": 25, "barrier_by_ωB97M-V_kJ_per_mol": 23.9, "log10_of_the_rate_per_second_with_1_mol_per_L_of_etchant_with_its_parts_together": {"ωB97M-V": 8.6, "PBE0-D3(BJ)": 7.5, "r²SCAN-D4": 7.9, "LC-ωPBE-D3(BJ)": 7.9, "ωB97M-V in C-PCM": 6.7}}, {"celsius": 80, "barrier_by_ωB97M-V_kJ_per_mol": 34.1, "log10_of_the_rate_per_second_with_1_mol_per_L_of_etchant_with_its_parts_together": {"ωB97M-V": 7.8, "PBE0-D3(BJ)": 6.9, "r²SCAN-D4": 7.2, "LC-ωPBE-D3(BJ)": 7.6, "ωB97M-V in C-PCM": 6.3}}], "net_reaction": {"about": "That bond's reaction with the neutral reagent, between separate molecules in the continuum with no explicit water, each at 1 mol/L but for water, which is pure. Against eight measured equilibria, ωB97M-V's net reactions are 28 kJ/mol (109%) too favourable for the four in which HF replaces a borate's OH, and 6 (47%) off on average for the rest.", "smiles": "F[SiH]1[SiH]2[SiH2][SiH]3[SiH2][SiH]([SiH2]2)[SiH2][SiH]1[SiH2]3 + O >> O[SiH](F)[SiH]1[SiH2][SiH]2[SiH2][SiH2][SiH2][SiH]([SiH2]2)[SiH2]1", "free_energy_at_25_C_kJ_per_mol": {"ωB97M-V": -62.8, "PBE0-D3(BJ)": -40.2, "r²SCAN-D4": -54.9, "LC-ωPBE-D3(BJ)": -47.4, "CCSD(T)": -52.9, "ωB97M-V in C-PCM": -64.9}, "energy_without_thermal_terms_by_ωB97M-V_kJ_per_mol": -86.9}, "starts_in_the_search": 9133, "doubts": ["Some of these results are doubtful; see the notes after them."], "series": ["A bond on an edge of a ten-atom cage cut from silicon and capped with H, as on a (100) face, in which what changes is the centre's groups", "SiHF–Si on an edge of a ten-atom cage cut from silicon and capped with H, as on a (100) face with each etchant"], "notes_on_the_results": {"doubts": ["The highest point of the climb is held point 1, and no saddle, so the barrier is only a rough one."]}, "run_times": ["search by a learned potential (OrbMol-v2) plus a model of solvation (54 atoms): 1,815 s on 32 vCPUs (Intel Xeon).", "convergence of saddles, with the descents to their ends, by B3LYP-D4 in C-PCM water, in PySCF, 6 runs (54 atoms): 4,555 to 18,322 s each on 32 vCPUs (AMD EPYC, Intel Xeon).", "relaxation of the lowest candidates by B3LYP-D4 in C-PCM water, in PySCF, 5 runs (54 atoms): 2,109 to 9,145 s each on 32 vCPUs (AMD EPYC, Intel Xeon).", "vibrations by B3LYP-D4 in C-PCM water, in PySCF, 37 runs (26 to 54 atoms): 902 to 4,118 s each on 32 vCPUs (AMD EPYC, Intel Xeon).", "def2-TZVPD single points in PySCF, in four functionals in SMD water, and in ωB97M-V also in C-PCM and a vacuum, 10 runs (54 atoms): 1,135 to 2,649 s each on 32 vCPUs (AMD EPYC, Intel Xeon).", "search by a learned potential (OrbMol-v2) plus a model of solvation, 3 runs (26 to 29 atoms): 46 to 2,044 s each on 16 vCPUs (AMD EPYC).", "relaxation of the lowest candidates by B3LYP-D4 in C-PCM water, in PySCF, 2 runs (26 to 29 atoms): 101 to 587 s each on 16 vCPUs (AMD EPYC, Intel Xeon).", "relaxation of the lowest candidates by B3LYP-D4 in C-PCM water, in PySCF (28 atoms): 419 s on 8 vCPUs (AMD EPYC).", "vibrations by B3LYP-D4 in C-PCM water, in PySCF (28 atoms): 659 s on 16 vCPUs (AMD EPYC).", "search by a learned potential (OrbMol-v2) plus a model of solvation (3 atoms): 10 s on 4 vCPUs (AMD EPYC).", "relaxation of the lowest candidates by B3LYP-D4 in C-PCM water, in PySCF (3 atoms): 17 s on 4 vCPUs (AMD EPYC).", "vibrations by B3LYP-D4 in C-PCM water, in PySCF (3 atoms): 7 s on 4 vCPUs (AMD EPYC).", "def2-TZVPD single points in PySCF, in four functionals in SMD water, and in ωB97M-V also in C-PCM and a vacuum, 2 runs (26 to 29 atoms): 558 to 860 s each on 8 vCPUs (AMD EPYC).", "def2-TZVPD single points in PySCF, in four functionals in SMD water, and in ωB97M-V also in C-PCM and a vacuum, 2 runs (3 to 28 atoms): 18 to 758 s each on 4 vCPUs (AMD EPYC)."]}